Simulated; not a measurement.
{"formula": "CrCu5Ga2", "space_group": "P4/mmm", "property": "Bader charges", "method": {"name": "r²SCAN, with Bader's analysis of the density", "program": "our DFT code", "known_error": "In our tests on over 100 crystals, our DFT code's and VASP's mean charges of an element differed by 0.01 e in the median, and by about 0.3 e at most, in perchlorates, where our DFT code's match a calculation with all the electrons."}, "notes": ["Sites are numbered by element in the order of the structure's list, and are given only where an element's atoms differ by 0.05 e or more.", "A Bader charge is not an oxidation state: in a salt it's usually smaller, and in an alloy it also counts how the atoms share the space.", "Our own script averages the atoms' charges, and gives any maximum of the density on a bond between two like atoms of a non-metal or metalloid to those atoms.", "Electrons between the atoms, as in an electride, count as an atom's unless the density has a maximum there.", "The remaining notes are on the crystal's structure and ground state.", "r²SCAN puts the magnetic metals Cr, Fe and Co too low in energy beside many of their compounds, so one that has been made can seem unstable, most of all where that element is among its competing phases.", "r²SCAN can give a metal moments that are too large, or that the real one lacks, and can choose the wrong order."], "caution": "The crystal's structure or ground state is in some doubt; see the notes after the results.", "structure": {"cell": {"a": 3.865, "c": 6.772}, "sites": [["Cr", "1a", 0, 0, 0], ["Cu", "1d", 0.5, 0.5, 0.5], ["Cu", "4i", 0, 0.5, 0.2606], ["Ga", "1b", 0, 0, 0.5], ["Ga", "1c", 0.5, 0.5, 0]], "relaxed_in": "r²SCAN", "starting_structure": "a calculated one from the Open Quantum Materials Database"}, "values": {"mean_charges_e": {"Cr": 0.71, "Cu": -0.17, "Ga": 0.08}, "charges_of_unlike_sites_e": {"Cu1": -0.03, "Cu2": -0.21, "Ga1": 0.19, "Ga2": -0.04}, "mean_basin_volumes_Å3": {"Cr": 11.4, "Cu": 12.5, "Ga": 13.7}}, "ground_state": {"method": "r²SCAN", "program": "our DFT code", "energy_above_hull_meV_per_atom": 56, "magnetic_order": "antiferromagnetic"}, "notes_on_the_results": {"notes": ["The remaining notes are on the crystal's structure and ground state.", "The crystal's relaxation moved far from the starting structure.", "In its magnetic order, a distortion shifts atoms by up to 0.01 Å, which is averaged out in the structure that is given."]}, "run_times": {"this_property": ["Our DFT code, r²SCAN single point with Bader charges (16 atoms, 450 k-points, spin-polarised): 46 s on 16 vCPUs (AMD EPYC)."]}}